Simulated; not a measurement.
{"formula": "NaTl2AlBr6", "space_group": "P-3m1", "property": "electric field gradients and quadrupole couplings", "method": {"name": "r²SCAN+rVV10", "program": "dft", "known_error": "In our tests on 74 crystals, 83 quadrupole couplings of various elements lay typically 10% from the measured ones, and within 25% four times in five, though small ones can be far off."}, "notes": ["The gradients are for atoms at rest. Vzz is the tensor's principal value of largest size. A coupling is the size of eQVzz/h, for the isotope's tabulated quadrupole moment Q (Stone, IAEA, INDC(NDS)-0833, 2021).", "Spin–orbit coupling is left out, which can move the gradients at and beside Tl. In our tests it moved some heavy elements' by next to nothing, and Bi's in Bi₂Se₃ by over half.", "We haven't compared a gradient at Tl with measurement, so the known error doesn't cover it.", "The remaining notes are on the crystal's structure and ground state.", "Without spin–orbit coupling, the gap in r²SCAN+rVV10 of a halide of Tl or Pb is typically about 10% too narrow."], "structure": {"cell": {"a": 7.256, "c": 6.871}, "sites": [["Na", "1a", 0, 0, 0], ["Tl", "2d", "1/3", "2/3", 0.3395], ["Al", "1b", 0, 0, 0.5], ["Br", "6i", 0.1635, 0.8365, 0.7108]], "relaxed_in": "r²SCAN+rVV10", "starting_structure": "a calculated one from the Alexandria database"}, "values": {"sites": {"Na": {"Vzz_1e21_V_per_m2": -0.35, "asymmetry": 0.0, "isotope": "23Na", "quadrupole_coupling_size_MHz": 0.891, "highest_NQR_line_MHz": 0.446}, "Tl": {"Vzz_1e21_V_per_m2": -0.68, "asymmetry": 0.0}, "Al": {"Vzz_1e21_V_per_m2": -0.068, "asymmetry": 0.0, "isotope": "27Al", "quadrupole_coupling_size_MHz": 0.24, "highest_NQR_line_MHz": 0.072}, "Br": {"Vzz_1e21_V_per_m2": 18.3, "asymmetry": 0.28, "Vzz_axis": "towards a neighbouring Al", "isotope": "79Br", "quadrupole_coupling_size_MHz": 136, "highest_NQR_line_MHz": 69.0}}}, "ground_state": {"method": "r²SCAN+rVV10", "program": "dft", "energy_above_hull_meV_per_atom": 54, "magnetic_order": "none"}, "notes_on_the_results": {"notes": ["By Löwdin's projections, Br's p orbital along the axis of Vzz holds 1.69 electrons, and the two across it 1.87 each on average. These counts move charge from anions to cations, so they compare only between sites with like neighbours, and to about 0.03 electron. In our tests an imbalance of under 0.2 electron followed the gradient poorly."]}, "run_times": {"this_property": ["r²SCAN+rVV10 single point with electric field gradients (10 atoms, 150 k-points): 8 s on 4 vCPUs (AMD EPYC).", "r²SCAN+rVV10 single point (10 atoms, 150 k-points): 9 s on 4 vCPUs (AMD EPYC).", "Together these used 68 vCPU-seconds."]}}